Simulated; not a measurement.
{"formula": "Ti2V", "space_group": "Cmmm", "property": "a calculation that gave no result", "of": {"calculation": "magnetocrystalline anisotropy", "settings": {"functional": "r2SCAN", "self-consistent": false}}, "method": {"name": "magnetocrystalline anisotropy, for the crystal as relaxed in r²SCAN", "program": "dft"}, "notes": ["The remaining notes are on the crystal's structure and ground state.", "r²SCAN can give a metal moments that are too large, or that the real one lacks, and can choose the wrong order.", "r²SCAN's large moments on V made several metals' volumes over 5% too large in our tests."], "caution": "The crystal's structure or ground state is in some doubt; see the notes after the results.", "structure": {"cell": {"a": 4.524, "b": 9.785, "c": 4.491}, "sites": [["Ti", "2a", 0, 0, 0], ["Ti", "2c", 0.5, 0, 0.5], ["Ti", "4i", 0, 0.3251, 0], ["V", "4j", 0, 0.1656, 0.5]], "relaxed_in": "r²SCAN", "starting_structure": "a calculated one from the Open Quantum Materials Database"}, "ground_state": {"method": "r²SCAN", "program": "dft", "energy_above_hull_meV_per_atom": 43, "magnetic_order": "antiferromagnetic"}, "notes_on_the_results": {"notes": ["The anisotropy is not settled, since the spins' response to spin–orbit coupling comes out unstable. An unstable response may be the method's fault, or the calculated collinear order may be no minimum.", "The remaining notes are on the crystal's structure and ground state.", "The crystal's relaxation began in space group Pmmn with 12 atoms in the primitive cell, and ended within 0.03 Å of the higher symmetry of space group Cmmm."]}, "run_times": {"this_calculation": ["r²SCAN single point with force-theorem magnetic anisotropy, stopped by an error, 3 runs (12 atoms, 216 k-points, spin-polarised): 86 s to 2.6 min each on 16 vCPUs (AMD EPYC), summing to 5.5 min."]}}